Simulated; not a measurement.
{"formula": "LaMgPt4", "space_group": "F-43m", "property": "orbital make-up of the electronic states", "method": {"name": "r²SCAN, with Löwdin's projections of the states", "program": "our DFT code", "known_error": "In our tests on 61 crystals, our DFT code and VASP agreed within 0.05 eV on a centre and 1 point on a share nine times in ten, but another choice of orbitals often changes a share by 10 to 60% of itself, and typically moves a centre by 0.1 eV, or by 0.3 for an early metal's d and 0.7 for a metal's p."}, "notes": ["Our DFT code projects the states on free atoms' orbitals, made orthogonal by Löwdin's method, and our own script averages over energy, so counts and shares are approximate.", "A shell's centre is the mean energy of the middle 80% of its filled states, over all its element's atoms, and its marks are the means around their 10% and 90% points. Its count includes its share of the bonds, so a formally empty shell has one too.", "Energies are from the Fermi level, and states are counted down to −12 eV, or −17 for La 5d. A shell may have gaps between its marks, so its centre is a mean and needn't be a level. Weight in a distant band can pull a mark far out, and the centre too.", "Densities of states are of both spins, and are converged to about 5%, except beside narrow peaks and in dips. Those at the Fermi level are averaged over about 0.1 eV, so beside a steep edge they take in its tail.", "The rest of the states lies in shells that aren't named, such as most elements' outer s, or in no orbital, as between the atoms. Most metals' empty p shells aren't projected on, so their neighbours' counts and shares take in part of that weight.", "The d shell of La is wide enough to take in part of the neighbours' states, so its weight in the filled states and at the Fermi level can be too high.", "The f shell of La is empty in the free atom, so its count is mixed in from other states, and its weight in the filled states and at the Fermi level depends much on the projection.", "These states are calculated without spin–orbit coupling, which would split Pt 5d."], "caution": "The crystal's structure or ground state is in some doubt; see the notes after the results.", "values": {"filled_shells": {"La 5d": {"electrons_per_atom": 2.5, "centre_eV": -3.13, "lower_mark_eV": -5.7, "upper_mark_eV": -0.5}, "La 4f": {"electrons_per_atom": 0.2, "centre_eV": -2.33, "lower_mark_eV": -4.8, "upper_mark_eV": -0.3}, "Pt 5d": {"electrons_per_atom": 9.0, "centre_eV": -3.3, "lower_mark_eV": -5.4, "upper_mark_eV": -1.2}}, "states_at_the_fermi_level_per_eV_per_atom": 0.4, "mean_states_per_eV_per_atom_in_ranges_from_the_fermi_level": {"−1.5 to 0 eV": 0.69, "−0.3 to 0 eV": 0.73, "0 to 0.3 eV": 0.36, "0 to 1.5 eV": 0.39}, "shares_at_the_fermi_level_percent": {"Pt 5d": 60, "La 5d": 10, "La 4f": 3, "the rest": 27}, "states_at_the_fermi_level_per_eV_per_atom_of_its_element": {"La 5d": 0.24, "La 4f": 0.073, "Pt 5d": 0.36}}, "structure": {"cell": {"a": 7.652}, "sites": [["La", "4a", 0, 0, 0], ["Mg", "4c", 0.25, 0.25, 0.25], ["Pt", "16e", 0.624, 0.624, 0.624]], "relaxed_in": "r²SCAN", "starting_structure": "a calculated one from the Alexandria database"}, "ground_state": {"method": "r²SCAN", "program": "our DFT code", "energy_above_hull_meV_per_atom": 22, "magnetic_order": "none"}, "notes_on_the_results": {"notes": ["Within 1.5 eV of the Fermi level the density of states, per eV and atom and averaged over about 0.1 eV, is highest (1.18) at −1.30 eV. Within 1.5 eV of the Fermi level it is lowest (0.23) at +0.55 eV.", "The remaining notes are on the crystal's structure and ground state.", "Spin–orbit coupling takes the ground state's density of states at the Fermi level from 0.40 to 0.56 per eV per atom. So large a change may come from a sharp peak, and is then unreliable."]}, "run_times": {"this_property": ["Our DFT code, r²SCAN single point with density of states (6 atoms, 8×8×8 k-mesh, 15×15×15 k-mesh for the density of states): 31 s on 4 vCPUs (AMD EPYC)."]}}